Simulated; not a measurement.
{"formula": "Ba2BiAlS5", "space_group": "Cmc2_1", "property": "second-order optical susceptibility", "method": {"name": "r²SCAN perturbation theory to third order, for the electrons at low frequency with the ions held, on the structure from r²SCAN+rVV10", "program": "The DFT code for the response for the crystal's structure, with our own scripts for the figures over directions", "known_error": "In our tests on 17 crystals with gaps over 1.5 eV in r²SCAN, a main entry was typically 15% from the one measured with infrared light and at worst 3 times it, in NaNO₂, and small entries were far rougher."}, "notes": ["The response has local fields but no excitons, and keeps r²SCAN's own gap, which is about 2.5 eV on its k-mesh, though a mesh can miss the band edges.", "d is half of χ⁽²⁾, in Voigt's notation with x, y and z along a, b and c. Symmetry, and Kleinman's at low frequency, gives the entries that aren't listed, and all change sign in the inverted crystal.", "A powder's d is Kurtz and Perry's root mean square over orientations, which ignores phase matching. The largest d is a size, without its sign.", "Miller's ratio is the powder's d over the cube of the mean linear susceptibility.", "If spin–orbit coupling, which this response leaves out, makes the real gap narrower than r²SCAN's is without it, the electrons' response is probably larger.", "Where a cation has a lone pair, as Pb, Bi and Sn can, r²SCAN can greatly overstate the polar distortion, as it did in PbTiO₃ and Sn₂P₂S₆.", "The tests that give the known error had no compound of Bi.", "The remaining notes are on the crystal's structure and ground state.", "Without spin–orbit coupling, the gap in r²SCAN+rVV10 of a compound of Pb, Bi or Po can be far wider than the real one, as it is in PbTe and Bi₂Te₃.", "With spin–orbit coupling a gap in r²SCAN+rVV10 is usually too narrow, so it needn't be nearer the real one than the gap without."], "caution": "The crystal's structure or ground state is in some doubt; see the notes after the results.", "structure": {"cell": {"a": 4.065, "b": 17.929, "c": 13.096}, "sites": [["Ba", "4a", 0, 0.1133, 0], ["Ba", "4a", 0, 0.1317, 0.3543], ["Bi", "4a", 0, 0.2027, 0.651], ["Al", "4a", 0, 0.4491, 0.2654], ["S", "4a", 0, 0.0264, 0.6791], ["S", "4a", 0, 0.2903, 0.0091], ["S", "4a", 0, 0.3255, 0.3072], ["S", "4a", 0, 0.346, 0.6748], ["S", "4a", 0, 0.4928, 0.9143]], "relaxed_in": "r²SCAN+rVV10", "starting_structure": "a calculated one from the Alexandria database"}, "values": {"powder_d_pm_per_V": 4.37, "largest_d_with_pump_and_harmonic_polarised_alike_pm_per_V": 7.23, "light_polarised_for_that_d": "at θ = 48° from z and φ = 90° from x", "d_pm_per_V": {"d32": 5.37, "d33": 4.24, "d31": 0.62}, "refractive_indices_for_light_polarised": {"along a": 2.529, "along b": 2.385, "along c": 2.309}, "miller_ratio_pm_per_V": 0.039}, "ground_state": {"method": "r²SCAN+rVV10", "program": "dft", "energy_above_hull_meV_per_atom": 33, "magnetic_order": "none"}, "notes_on_the_results": {"notes": ["The structure was relaxed with older ones.", "The remaining notes are on the crystal's structure and ground state.", "The crystal lies 33 meV per atom above another structure of this formula, one built by analogy with a form of Ba₂BiGaS₅, in space group Pnma."]}, "run_times": {"this_property": ["r²SCAN DFPT Raman tensors and χ⁽²⁾ with their ground state (18 atoms, 20 k-points, further k-points of its own for the field's response): 3.1 min on 16 vCPUs (Intel Xeon)."]}}